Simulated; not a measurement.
{"formula": "ZrTaGe2Sb2", "space_group": "P4mm", "property": "Mössbauer parameters", "of": {"nucleus": "121Sb"}, "method": {"name": "r²SCAN", "program": "dft", "known_error": "In our tests its isomer shifts missed 16 measured ones by 0.5 mm/s on average, and its quadrupole couplings missed 83 measured ones of various elements, three of them Sb's, by 10% in the median."}, "notes": ["The parameters are for atoms at rest. Velocities are for the γ ray of 37.13 keV. The coupling is eQVzz, for the ground level's tabulated quadrupole moment Q of −543 mb (Stone, IAEA, INDC(NDS)-0833, 2021). A site's number counts its element's sites in the structure's order.", "The isomer shift is against InSb, from the density at the nucleus by a straight line that is fitted to the measured shifts of 16 sites. In our tests that line put InSb itself at +0.47 mm/s, and not at zero. How well it ranks similar crystals hasn't been tested.", "Spin–orbit coupling is left out, which can move the gradients at and beside Ta and Sb. In our tests it moved some heavy elements' by next to nothing, and Bi's in Bi₂Se₃ by over half."], "values": {"sites": {"Sb1": {"isomer_shift_mm_per_s": 0.62, "quadrupole_coupling_mm_per_s": 0.37, "Vzz_1e21_V_per_m2": -0.84, "asymmetry": 0, "Vzz_axis": "along c (towards a neighbouring Zr)"}, "Sb2": {"isomer_shift_mm_per_s": 0.66, "quadrupole_coupling_mm_per_s": -4.93, "Vzz_1e21_V_per_m2": 11.3, "asymmetry": 0, "Vzz_axis": "along c (towards a neighbouring Ta)"}}, "mean_isomer_shift_mm_per_s": 0.64}, "structure": {"cell": {"a": 3.773, "c": 8.454}, "sites": [["Zr", "1a", 0, 0, 0], ["Ta", "1b", 0.5, 0.5, 0.4945], ["Ge", "2c", 0.5, 0, 0.2556], ["Sb", "1a", 0, 0, 0.6313], ["Sb", "1b", 0.5, 0.5, 0.8529]], "relaxed_in": "r²SCAN", "starting_structure": "a calculated one from the Open Quantum Materials Database"}, "ground_state": {"method": "r²SCAN", "program": "dft", "energy_above_hull_meV_per_atom": 15, "magnetic_order": "none"}, "notes_on_the_results": {"notes": ["By Löwdin's projections, Sb1's valence shell holds 1.59 s and 3.39 p electrons, of which the p orbital along the axis of Vzz holds 1.14 electrons, and the two across it 1.12 each on average; Sb2's valence shell holds 1.57 s and 3.49 p electrons, of which the p orbital along the axis of Vzz holds 1.12 electrons, and the two across it 1.18 each on average. These counts move charge from anions to cations, so they compare only between sites with like neighbours, and to about 0.03 electron. In our tests an imbalance of under 0.2 electron followed the gradient poorly. In a few test crystals an s electron was worth about −19 mm/s of shift, and a p electron +1."]}, "run_times": {"this_property": ["r²SCAN single point with electric field gradients (6 atoms, 3,150 k-points): 17 s on 16 vCPUs (AMD EPYC).", "r²SCAN single point with electric field gradients (6 atoms, 1,568 k-points): 34 s on 4 vCPUs (AMD EPYC).", "r²SCAN single point (6 atoms, 726 k-points): 27 s on 4 vCPUs (AMD EPYC).", "Together these used 8.6 vCPU-minutes."]}}